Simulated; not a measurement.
{"material": "In(101) on TiSi₂(111) (C54 structure)", "family": "metal films on silicides and a germanide", "design": {"metal": "In(101)", "substrate": "TiSi2(111)"}, "interface": "In(101) on TiSi₂(111) (C54 structure)", "metal_structure": "body-centred tetragonal", "model": "A clean film on a clean face, at 0 K. It is strained to a common cell with at least six of its atoms to a layer, and never to a smaller one or a multiple of that, even where the two lattices match, so it usually meets the face at many different sites. The work of adhesion is the work to part them, or twice the metal's surface energy if that is less. The contact angle follows from it by the Young–Dupré equation.", "method": "r²SCAN+rVV10 with PAW at 450 eV, in the DFT code. The learned potential PET-MAD searched for the face's reconstruction and the film's placing, and DFT relaxed the lowest that it found, with the ceramic's lower half held and the film's outer layers rigid. There is no dipole correction. Each material's crystal and surface energy, and an insulator's band edges, were calculated once beforehand, and aren't among this design's timed runs.", "check_against_measurements": {"summary": "No measurement of wetting was found for these crystals, so the values are unchecked. On insulating oxides and halides, the same method's changes were 0.73 J/m² off, against 0.84 for predicting none.", "properties": {}}, "caution": "Some of these results are doubtful; see the notes after them.", "work_of_adhesion_J_per_m2": 1.03, "work_to_part_J_per_m2": 1.2, "work_to_part_before_sides_relax_J_per_m2": 1.48, "work_to_part_by_PET_MAD_J_per_m2": 0.96, "contact_angle_degrees": 0, "metal_surface_energy_J_per_m2": 0.52, "ceramic_surface_energy_mean_of_both_faces_J_per_m2": 1.87, "first_layer_above_highest_ceramic_atom_angstrom": 1.87, "first_layer_to_nearest_ceramic_atom": {"In–Si": {"least_angstrom": 2.73, "mean_angstrom": 2.82}, "In–Ti": {"least_angstrom": 3.08, "mean_angstrom": 3.38}}, "in_the_top_angstrom_of_a_cell_of_the_bare_face": "2 Si and 1 Ti", "area_angstrom2": 67.4, "film_principal_strains": [0.0211, -0.0077], "angle_as_laid_between_film_shortest_in_plane_bond_and_face_shortest_repeat_degrees": 38.5, "k_mesh": [5, 2, 1], "crystals": ["TiSi₂ is indexed in Fddd, with a = 4.771 Å, b = 8.210 Å, c = 8.514 Å, as DFT relaxed it. It started from the Crystallography Open Database's entry 1532210, which PET-MAD relaxed first."], "structure_relaxed_by_PET_MAD": {"cell_angstrom": [[-3.549, 4.73, 0.0], [-10.694, -4.73, 0.0], [0.0, 0.0, 31.496]], "elements": ["Si", "Si", "Si", "Si", "Si", "Si", "Ti", "Ti", "Ti", "Ti", "Ti", "Ti", "Si", "Si", "Si", "Si", "Si", "Si", "Si", "Si", "Si", "Si", "Si", "Si", "Ti", "Ti", "Ti", "Ti", "Ti", "Ti", "Si", "Si", "Si", "Si", "Si", "Si", "Si", "Si", "Si", "Si", "Si", "Si", "Ti", "Ti", "Ti", "Ti", "Ti", "Ti", "Si", "Si", "Si", "Si", "Si", "Si", "In", "In", "In", "In", "In", "In", "In", "In", "In", "In", "In", "In", "In", "In", "In", "In", "In", "In", "In", "In", "In", "In", "In", "In", "In", "In", "In", "In"], "positions_angstrom": [[-4.87, -2.09, 5.5], [-3.672, 2.64, 5.5], [-9.618, -2.09, 5.5], [-7.14, 0.714, 6.138], [-2.392, 0.714, 6.138], [-11.888, 0.714, 6.138], [-5.983, 2.984, 6.47], [-11.929, -1.746, 6.47], [-7.182, -1.746, 6.47], [-4.811, 0.208, 7.251], [-10.757, -4.522, 7.251], [-9.558, 0.208, 7.251], [-8.353, 2.415, 7.841], [-3.605, 2.415, 7.841], [-9.552, -2.315, 7.841], [-2.414, -0.378, 8.609], [-11.909, -0.378, 8.609], [-7.161, -0.378, 8.609], [-6.039, 1.83, 8.888], [-11.986, -2.9, 8.888], [-7.238, -2.9, 8.888], [-4.847, -0.939, 9.843], [-3.648, 3.791, 9.843], [-9.595, -0.939, 9.843], [-8.366, 1.25, 10.164], [-3.618, 1.25, 10.164], [-9.564, -3.48, 10.164], [-6.001, 3.163, 11.085], [-11.948, -1.57, 11.08], [-7.202, -1.566, 11.076], [-5.961, 0.624, 11.408], [-1.218, 0.626, 11.407], [-10.712, 0.622, 11.388], [-8.326, 2.585, 12.368], [-3.582, 2.582, 12.376], [-9.534, -2.144, 12.372], [-8.424, 0.087, 12.606], [-3.679, 0.093, 12.618], [-13.176, 0.086, 12.606], [-6.016, 1.989, 13.44], [-11.946, -2.738, 13.436], [-7.212, -2.74, 13.381], [-1.258, -0.513, 13.971], [-10.75, -0.505, 13.956], [-6.006, -0.522, 13.96], [-8.376, 1.35, 14.792], [-3.656, 1.35, 14.822], [-9.574, -3.39, 14.806], [-3.662, -1.15, 15.058], [-13.148, -1.168, 14.997], [-8.448, -1.128, 15.071], [-6.033, 1.567, 15.862], [-11.94, -3.33, 15.829], [-7.173, -3.101, 15.752], [-18.684, -0.108, 17.588], [-15.299, -1.16, 17.163], [-16.537, 1.829, 18.339], [-20.25, -2.615, 18.159], [-18.272, -4.732, 17.606], [-12.364, 0.226, 17.691], [-24.386, -1.771, 17.396], [-16.151, -0.582, 20.261], [-13.228, -1.406, 20.842], [-13.77, 1.837, 20.413], [-18.695, -2.276, 20.72], [-19.22, 0.983, 20.561], [-21.421, -4.205, 20.602], [-21.963, -0.87, 20.641], [-17.526, 1.42, 23.296], [-14.478, 0.068, 23.296], [-14.978, 3.447, 23.296], [-20.075, -0.607, 23.296], [-17.026, -1.959, 23.296], [-22.623, -2.635, 23.296], [-19.574, -3.986, 23.296], [-18.094, -0.535, 25.996], [-15.045, -1.887, 25.996], [-15.546, 1.492, 25.996], [-20.643, -2.563, 25.996], [-21.143, 0.816, 25.996], [-12.497, 0.14, 25.996], [-23.691, -1.211, 25.996]]}, "structure_relaxed_by_DFT": {"cell_angstrom": [[-3.549, 4.73, 0.0], [-10.694, -4.73, 0.0], [0.0, 0.0, 31.496]], "elements": ["Si", "Si", "Si", "Si", "Si", "Si", "Ti", "Ti", "Ti", "Ti", "Ti", "Ti", "Si", "Si", "Si", "Si", "Si", "Si", "Si", "Si", "Si", "Si", "Si", "Si", "Ti", "Ti", "Ti", "Ti", "Ti", "Ti", "Si", "Si", "Si", "Si", "Si", "Si", "Si", "Si", "Si", "Si", "Si", "Si", "Ti", "Ti", "Ti", "Ti", "Ti", "Ti", "Si", "Si", "Si", "Si", "Si", "Si", "In", "In", "In", "In", "In", "In", "In", "In", "In", "In", "In", "In", "In", "In", "In", "In", "In", "In", "In", "In", "In", "In", "In", "In", "In", "In", "In", "In"], "positions_angstrom": [[-4.87, -2.09, 5.5], [-3.672, 2.64, 5.5], [-9.618, -2.09, 5.5], [-7.14, 0.714, 6.138], [-2.392, 0.714, 6.138], [-11.888, 0.714, 6.138], [-5.983, 2.984, 6.47], [-11.929, -1.746, 6.47], [-7.182, -1.746, 6.47], [-4.811, 0.208, 7.251], [-10.757, -4.522, 7.251], [-9.558, 0.208, 7.251], [-8.353, 2.415, 7.841], [-3.605, 2.415, 7.841], [-9.552, -2.315, 7.841], [-2.414, -0.378, 8.609], [-11.909, -0.378, 8.609], [-7.161, -0.378, 8.609], [-6.039, 1.83, 8.888], [-11.986, -2.9, 8.888], [-7.238, -2.9, 8.888], [-4.847, -0.939, 9.843], [-3.648, 3.791, 9.843], [-9.595, -0.939, 9.843], [-8.366, 1.25, 10.164], [-3.618, 1.25, 10.164], [-9.564, -3.48, 10.164], [-6.022, 3.172, 11.067], [-11.97, -1.563, 11.067], [-7.219, -1.56, 11.061], [-5.978, 0.633, 11.407], [-1.232, 0.635, 11.414], [-10.73, 0.628, 11.385], [-8.351, 2.595, 12.355], [-3.606, 2.589, 12.357], [-9.562, -2.134, 12.357], [-8.417, 0.072, 12.614], [-3.677, 0.082, 12.621], [-13.17, 0.073, 12.618], [-6.02, 1.987, 13.446], [-11.952, -2.736, 13.461], [-7.222, -2.742, 13.382], [-1.272, -0.529, 13.987], [-10.766, -0.506, 13.971], [-6.032, -0.537, 13.986], [-8.379, 1.368, 14.776], [-3.674, 1.364, 14.796], [-9.584, -3.388, 14.804], [-3.668, -1.127, 15.07], [-13.136, -1.183, 15.039], [-8.465, -1.116, 15.08], [-6.023, 1.622, 15.866], [-11.955, -3.328, 15.85], [-7.154, -3.062, 15.739], [-18.699, -0.015, 17.577], [-15.203, -1.14, 17.264], [-16.467, 1.76, 18.426], [-20.271, -2.522, 18.163], [-18.308, -4.676, 17.612], [-12.249, 0.182, 17.666], [-24.343, -1.869, 17.434], [-16.191, -0.514, 20.549], [-13.248, -1.387, 20.875], [-13.708, 1.862, 20.464], [-18.696, -2.338, 20.717], [-19.206, 0.978, 20.575], [-21.386, -4.268, 20.61], [-21.914, -0.889, 20.656], [-17.525, 1.409, 23.334], [-14.476, 0.058, 23.334], [-14.976, 3.436, 23.334], [-20.073, -0.618, 23.334], [-17.024, -1.97, 23.334], [-22.622, -2.646, 23.334], [-19.573, -3.997, 23.334], [-18.093, -0.546, 26.034], [-15.044, -1.898, 26.034], [-15.544, 1.481, 26.034], [-20.641, -2.574, 26.034], [-21.141, 0.805, 26.034], [-12.495, 0.13, 26.034], [-23.69, -1.222, 26.034]]}, "work_of_adhesion_is_capped": "The calculated work to part is larger than the metal's own work of cohesion, so the work of adhesion is the latter. The work to part is the interface's, and a margin of under about 0.1 J/m² doesn't settle which would break first.", "notes_on_the_results": {"warnings": ["The first layer's atoms have moved sideways against one another by 0.7 Å in rms, so that layer has turned or rearranged under the rest of the film, and the results are for that structure. In PET-MAD this placing takes 0.96 J/m² to part, against a median of 0.95 for all 16."]}, "run_times": ["search of a film's placings with PET-MAD (82 atoms): 72 s on 16 vCPUs (AMD EPYC).", "r²SCAN+rVV10 relaxation of a slab, 5 runs (28 to 82 atoms): 33 to 205 s each on 16 vCPUs (AMD EPYC, Intel Xeon)."]}